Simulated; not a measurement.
{"formula": "SrY2Se4", "space_group": "Pnma", "property": "large polarons", "method": {"name": "r²SCAN+rVV10, by Fröhlich's model and Feynman's solution of it, from the band masses, the Born charges and the vibrations at Γ, with the response to a field in r²SCAN", "program": "dft", "known_error": "In our tests on six simple semiconductors and halides, the electrons' coupling lay within 20% of the value that follows from measurements in five (listed by Devreese, arXiv:cond-mat/0004497) and was half of it in CuCl (whose measured phonon we took from memory), and holes, edges of d or f bands and compounds of Pb, Bi or Po weren't tested."}, "notes": ["Spin–orbit coupling is left out. Where an edge is made of the levels of Se, other than s levels, it can change that carrier's mass severalfold, and the other values change with the mass.", "Masses are in electron masses, at the polar phonons' energy from each band edge, and α is the Fröhlich coupling. The model leaves out short-range forces, which can trap a carrier whatever its α.", "The remaining notes are on the crystal's structure and ground state.", "The gap in r²SCAN+rVV10 is typically 20 to 30% too narrow, by our tests."], "values": {"electron_frohlich_coupling": 1.72, "electron_polaron_binding_meV": 45, "electron_polaron_mass_m_e": 0.74, "hole_frohlich_coupling": 2.17, "hole_polaron_binding_meV": 60, "hole_polaron_mass_m_e": 1.3, "mean_longitudinal_polar_phonon_meV": 26}, "structure": {"cell": {"a": 12.524, "b": 4.127, "c": 14.901}, "sites": [["Sr", "4c", 0.2409, 0.25, 0.1648], ["Y", "4c", 0.0643, 0.25, 0.3896], ["Y", "4c", 0.0826, 0.25, 0.9017], ["Se", "4c", 0.09, 0.25, 0.5782], ["Se", "4c", 0.2939, 0.25, 0.8265], ["Se", "4c", 0.3692, 0.25, 0.5298], ["Se", "4c", 0.4747, 0.25, 0.2843]], "relaxed_in": "r²SCAN+rVV10", "starting_structure": "a calculated one from the Materials Project"}, "ground_state": {"method": "r²SCAN+rVV10", "program": "dft", "energy_above_hull_meV_per_atom": 0, "magnetic_order": "none"}, "notes_on_the_results": {"notes": ["ε∞ is 6.21 and ε₀ is 15.6, and 1/ε∞ − 1/ε₀, as a mean over directions, is 0.0967. The longitudinal polar modes that screen most lie between 15 and 31 meV.", "Electrons, at Γ: the conductivity mass is 0.52, and α uses ⟨√m⟩² = 0.56. Summed over the polar modes, α is 1.72, and with a mean phonon of 25 meV the length √(ħ/2mω) is 16.3 Å. The polaron is bound by 44.9 meV, and its mass is 0.74. With the band's anisotropy, the coupling adds to the polaron's mass, to first order, as α = 1.89 would in a round band. By direction and band, the masses run from about 0.29 to 1.1 or more, so one mass stands for them only roughly.", "Holes, at Γ: the conductivity mass is 0.67, and α uses ⟨√m⟩² = 0.98. Summed over the polar modes, α is 2.17, and with a mean phonon of 27 meV the length √(ħ/2mω) is 12.0 Å. The polaron is bound by 59.5 meV, and its mass is 1.3. With the band's anisotropy, the coupling adds to the polaron's mass, to first order, as α = 3.19 would in a round band. By direction and band, the masses run from about 0.28 to 3.9 or more, so one mass stands for them only roughly.", "Each band within 0.12 eV of an edge is calculated out to 0.4 Å⁻¹ from it, and interpolated smoothly between the calculated directions. The conductivity mass is from the carriers' mean squared speed in those bands, by Boltzmann's weights. Their kT is set to two fifths of the phonons' energy, so that a parabolic band's current would be carried at that energy.", "For the coupling and the range of masses, a band is taken as a parabola in each direction, which understates α and the polaron's mass where it flattens further out. Where it doesn't reach the phonons' energy, the parabola is fitted where it comes nearest to that, and is rough. In the coupling, a split-off band counts by its Boltzmann factor at 300 K, or is left out if it's over 0.04 eV away and flat in some direction. A polaron's mass is the conductivity mass times the factor that Feynman's whole solution gives for the ellipsoid that best fits its band."]}, "run_times": {"this_property": ["r²SCAN+rVV10 finite-difference Γ-point phonons with their ground state (28 atoms, 24 k-points): 4.7 min on 16 vCPUs (AMD EPYC).", "r²SCAN DFPT permittivity and Born charges with their ground state (28 atoms, 24 k-points, further k-points of its own for the field's response): 6.4 min on 4 vCPUs (Intel Xeon 6975P-C).", "r²SCAN+rVV10 single point with band energies (28 atoms, 12 k-points, bands at 56 k-points): 2.0 min on 4 vCPUs (Intel Xeon 6975P-C).", "Together these used 1.8 vCPU-hours."]}}